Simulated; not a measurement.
{"formula": "C10H17N3O5", "space_group": "P-1", "property": "band gap", "method": {"name": "HSE06, without phonons or spin–orbit coupling, but for the values that name the coupling", "program": "dft", "known_error": "In our tests on crystals of molecules or rare-gas atoms, HSE06's gap was 2 to 4.6 eV narrower than our G₀W₀'s and 3.8 narrower than one measured band gap, though 0.3 above one edge of absorption."}, "notes": ["Coordinates of k are in the reciprocal axes of the conventional cell."], "values": {"band_gap_eV": 4.64, "gap_type": "indirect", "valence_top_at": "zone-boundary point k = (0, 0.5, 0)", "conduction_bottom_at": "zone-boundary point k = (0.5, −0.5, 0.5)", "least_direct_gap_eV": 4.67, "least_direct_gap_at": "zone-boundary point k = (0.5, −0.5, 0)", "band_gap_with_spin_orbit_eV": 4.64}, "structure": {"cell": {"a": 7.349, "b": 8.458, "c": 10.646, "alpha": 109.74, "beta": 102.66, "gamma": 100.32}, "sites": [["C", "2i", 0.0307, 0.2141, 0.0029], ["C", "2i", 0.0496, 0.7862, 0.2602], ["C", "2i", 0.086, 0.1296, 0.7794], ["C", "2i", 0.0883, 0.7863, 0.4054], ["C", "2i", 0.1256, 0.1295, 0.9125], ["C", "2i", 0.1437, 0.7099, 0.1645], ["C", "2i", 0.3029, 0.6277, 0.2038], ["C", "2i", 0.3745, 0.7336, 0.8196], ["C", "2i", 0.4395, 0.1353, 0.3102], ["C", "2i", 0.4404, 0.6992, 0.6899], ["H", "2i", 0.0386, 0.3383, 0.4221], ["H", "2i", 0.0606, 0.2202, 0.1092], ["H", "2i", 0.1439, 0.4379, 0.3451], ["H", "2i", 0.1559, 0.0638, 0.7052], ["H", "2i", 0.2273, 0.0631, 0.946], ["H", "2i", 0.1899, 0.4823, 0.7403], ["H", "2i", 0.2431, 0.5933, 0.9165], ["H", "2i", 0.258, 0.7973, 0.8144], ["H", "2i", 0.2737, 0.2481, 0.4247], ["H", "2i", 0.3138, 0.071, 0.4553], ["H", "2i", 0.3081, 0.0759, 0.2204], ["H", "2i", 0.3129, 0.641, 0.5968], ["H", "2i", 0.4094, 0.5068, 0.8488], ["H", "2i", 0.4734, 0.3947, 0.3157], ["H", "2i", 0.4778, 0.9595, 0.6902], ["H", "2i", 0.4927, 0.2594, 0.527], ["H", "2i", 0.4938, 0.8145, 0.9148], ["O", "2i", 0.0217, 0.3361, 0.5814], ["O", "2i", 0.0887, 0.3221, 0.3414], ["O", "2i", 0.2161, 0.913, 0.5029], ["O", "2i", 0.321, 0.6045, 0.3169], ["O", "2i", 0.4042, 0.5918, 0.1236], ["N", "2i", 0.1029, 0.7098, 0.0356], ["N", "2i", 0.2989, 0.567, 0.8322], ["N", "2i", 0.3769, 0.1808, 0.4383]], "relaxed_in": "r²SCAN+rVV10", "starting_structure": "a measured one from the Crystallography Open Database"}, "ground_state": {"method": "r²SCAN+rVV10", "program": "dft", "energy_above_hull_meV_per_atom": 125, "band_gap_eV": 3.5, "magnetic_order": "none"}, "notes_on_the_results": {"notes": ["Spin–orbit coupling doesn't change the gap in r²SCAN on this structure, and so is taken not to change HSE06's."]}, "run_times": {"this_property": ["HSE06 single point with band energies (70 atoms, 12 k-points, bands at 7 k-points): 69 s on 16 vCPUs (Intel Xeon).", "r²SCAN single point, 2 runs (70 atoms): 6 s (18 k-points) and 23 s (80 k-points) on 16 vCPUs (Intel Xeon).", "r²SCAN single point with band energies, 2 runs (70 atoms, 18 k-points): 12 s (bands at 60 k-points) and 41 s (bands at 83 k-points) on 16 vCPUs.", "r²SCAN+SOC single point with band energies (70 atoms, 18 k-points, with a search for the band edges over many further k-points): 56 s on 16 vCPUs (Intel Xeon).", "Together these used 55 vCPU-minutes.", "Of these, the runs added for a study of the band edges with spin–orbit coupling (methods run: r²SCAN, r²SCAN+SOC) used 37 vCPU-minutes.", "A calculation may also rest on runs that weren't added for it."]}}